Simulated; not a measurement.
{"formula": "Ni2ScGeO6", "space_group": "P1", "property": "band gap and magnetic moments under pressure", "method": {"name": "r²SCAN+U (U = 2.4 eV on Ni), from cells of slightly less and more volume with the shape and atoms relaxed, at 0 K", "program": "dft", "known_error": "In our tests of r²SCAN on nine mostly stiff crystals without moments, the gap's dE/d ln V was on average 1.0 eV from the measured one and its dE/dP 7 meV per GPa, though a soft crystal's error per GPa can be many times that, and those tests say nothing of a magnet's slopes."}, "notes": ["The remaining notes are on the crystal's structure and ground state.", "In our tests on oxides of divalent Mn or Ni, the gap in r²SCAN with a U was mostly too narrow, by up to 1.8 eV.", "r²SCAN+U can choose the wrong magnetic order, or give one to a crystal that really has none."], "caution": "Some of these results are doubtful; see the notes after them.", "values": {"gap_slope_with_pressure_meV_per_GPa": 0.4, "gap_slope_with_log_volume_eV": -0.07, "least_direct_gap_slope_with_log_volume_eV": -0.42, "log_moment_slope_with_log_volume": 0.55, "hydrostatic_bulk_modulus_GPa": 204}, "structure": {"cell": {"a": 4.94, "b": 4.993, "c": 5.387, "alpha": 62.63, "beta": 89.63, "gamma": 61.44}, "sites": [["Ni", "1a", 0, 0, 0], ["Ni", "1a", 0.492, 0.0223, 0.4677], ["Sc", "1a", 0.2066, 0.593, 0.602], ["Ge", "1a", 0.6921, 0.6135, 0.0699], ["O", "1a", 0.0673, 0.1473, 0.2574], ["O", "1a", 0.2956, 0.0891, 0.8007], ["O", "1a", 0.4265, 0.5084, 0.278], ["O", "1a", 0.6099, 0.5132, 0.7896], ["O", "1a", 0.7929, 0.8022, 0.2616], ["O", "1a", 0.8926, 0.8209, 0.7993]], "relaxed_in": "r²SCAN+U (U = 2.4 eV on Ni)", "starting_structure": "a calculated one from the Alexandria database"}, "ground_state": {"method": "r²SCAN+U", "program": "dft", "energy_above_hull_meV_per_atom": 70, "band_gap_eV": 0.77, "magnetic_order": "antiferromagnetic"}, "notes_on_the_results": {"notes": ["With 2% less and more volume (steps of 0.02 in ln V), and the shape and atoms relaxed, in the same magnetic order, the pressure changes by +4.28 and −3.90 GPa, which is a bulk modulus of 204 GPa. Each 1% of volume changes a by 0.31%, b by 0.30% and c by 0.34%, and the angles too.", "The r²SCAN+U gap changes by +1 meV when squeezed and by −2 meV when stretched, so dE/d ln V is −0.07 eV and dE/dP is 0.4 meV per GPa.", "The least direct gap changes by +8 meV when squeezed and by −9 meV when stretched, so its dE/d ln V is −0.42 eV and its dE/dP is 2.1 meV per GPa.", "The integral of the spin density's size, which is 0.32 μB per atom, changes by −1.06% when squeezed and by +1.13% when stretched, so d ln m/d ln V is 0.55.", "A slope of under 1 eV in the volume is within the method's error, so even its sign is unsure."]}, "run_times": {"this_property": ["r²SCAN+U relaxation in a fixed cell, 9 runs (20 atoms, 200 k-points, spin-polarised): from 51 s (1 step) to 2.0 min (6 steps) on 16 vCPUs (AMD EPYC), summing to 13 min.", "r²SCAN+U single point with band energies, 3 runs (20 atoms, 200 k-points, spin-polarised): from 42 s (bands at 74 k-points) to 49 s (bands at 96 k-points) on 16 vCPUs (AMD EPYC), summing to 2.3 min.", "Together these used 4.1 vCPU-hours."]}}